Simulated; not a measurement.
{"formula": "Rb4YAc3S8", "space_group": "R-3m", "property": "relaxed structure and formation energy", "method": {"name": "r²SCAN+rVV10", "program": "dft", "known_error": "On compounds with a large volume per atom in our tests, it missed measured formation enthalpies by 0.06 eV per atom and volumes by 1.7% on average."}, "notes": ["A learned potential took the relaxation's first steps, and DFT finished it. No distortion of lower symmetry was looked for, except any that an order of spins or orbitals brings, so the crystal may be unstable against one.", "The values with spin–orbit coupling rest on a further run, with no atom moved. All the others leave it out.", "The hull is built from a list of measured and predicted phases of these elements, in the same method. Most of those were relaxed by a learned potential and then loosely by DFT, which in a few left the potential's cell as it was.", "In our tests the cohesive energies of 22 transition metals missed by 0.4 eV per atom on average, and a compound carries its elements' errors in proportion.", "A label such as Rb1 counts that element's sites, in the structure's order.", "The formation energy is relative to bcc Rb, hcp Y (ferromagnetic in r²SCAN+rVV10, unlike the real metal; the moments lower that metal by about 40 meV per Y atom), fcc Ac and orthorhombic S₈.", "Our list of phases has no other structure of this formula, so none was compared.", "Actinium has no stable isotope, so this crystal is radioactive.", "The gap in r²SCAN+rVV10 is typically 20 to 30% too narrow, by our tests."], "caution": "Some of these results are doubtful; see the notes after them.", "values": {"formation_energy_eV_per_atom": -2.165, "energy_above_hull_meV_per_atom": 19, "cohesive_energy_eV_per_atom": 4.9, "band_gap_eV": 2.92, "density_g_per_cm3": 4.56, "volume_Å3_per_atom": 31.15, "magnetic_order": "none", "formation_energy_with_spin_orbit_eV_per_atom": -2.163, "band_gap_with_spin_orbit_eV": 2.85, "dimensions_of_bonding": 3, "is_polar": false, "nearest_neighbours_Å": {"Y–S": 2.83, "Ac–S": 2.98, "Rb–S": 3.34}, "neighbours": {"Rb1": "6 S at 3.49 Å [RbS₆ octahedron, angles 82 to 98°]", "Rb2": "6 S at 3.34 Å [RbS₆ octahedron, angles 76 to 104°]", "Y": "6 S at 2.83 Å [YS₆ octahedron, angles 87 to 93°]", "Ac": "6 S (2 at 2.98 and 4 at 3.00 Å) [AcS₆ octahedron, angles 81 to 99°]", "S1": "3 Ac at 2.98 Å and 3 Rb at 3.34 Å", "S2": "1 Y at 2.83 Å, 2 Ac at 3.00 Å and 3 Rb (2 at 3.34 and 1 at 3.49 Å)"}, "lowest_mixture_of_other_formulas": [{"formula": "RbAcS2", "space_group": "R-3m", "share_of_atoms": 0.75, "formation_energy_eV_per_atom": -2.184, "structure_is_by_analogy": true}, {"formula": "RbYS2", "space_group": "R-3m", "share_of_atoms": 0.25, "formation_energy_eV_per_atom": -2.182, "structure_is_from": "the Materials Project"}], "energy_above_that_mixture_meV_per_atom": 19}, "structure": {"cell": {"a": 8.683, "c": 22.897}, "sites": [["Rb", "3a", 0, 0, 0], ["Rb", "9e", 0.5, 0, 0], ["Y", "3b", 0, 0, 0.5], ["Ac", "9d", 0.5, 0, 0.5], ["S", "6c", 0, 0, 0.2367], ["S", "18h", 0.1579, 0.8421, 0.567]], "relaxed_in": "r²SCAN+rVV10", "before_relaxation": {"source": "a calculated one from the Alexandria database", "space_group": "R-3m", "cell": {"a": 8.741, "c": 23.201}, "sites": [["Rb", "3a", 0, 0, 0], ["Rb", "9e", 0.5, 0, 0], ["Y", "3b", 0, 0, 0.5], ["Ac", "9d", 0.5, 0, 0.5], ["S", "6c", 0, 0, 0.2354], ["S", "18h", 0.1583, 0.8417, 0.566]]}}, "notes_on_the_results": {"notes": ["Through its 6 S, Y shares edges with 6 Ac. Through its 6 S, Ac shares edges with 2 Y and 4 Ac. That count leaves out Rb.", "No moments survive from a start with parallel spins.", "Whether the band gap is direct is left open, since the calculated cell is nearly 4 copies of a smaller one, whose bands it folds together."]}, "run_times": {"relaxation_and_ground_state": ["The learned potential PET-MAD, first guess at the structure, which DFT may not use (16 atoms): 11 s on 4 vCPUs (AMD EPYC).", "r²SCAN+rVV10 single point, 2 runs (16 atoms): 35 s (16 k-points) and 59 s (25 k-points, spin-polarised) on 4 vCPUs.", "r²SCAN+rVV10 single point (16 atoms, 108 k-points): 19 s on 16 vCPUs (Intel Xeon).", "r²SCAN+rVV10 relaxation (16 atoms, 25 k-points, 4 steps): 45 s on 16 vCPUs (Intel Xeon).", "r²SCAN+rVV10 single point with band energies (16 atoms, 25 k-points, bands at 35 k-points): 25 s on 16 vCPUs (Intel Xeon).", "r²SCAN+rVV10 single point with band energies (16 atoms, 25 k-points, bands at 3 k-points): 35 s on 4 vCPUs (AMD EPYC).", "r²SCAN+rVV10+SOC single point with band energies (16 atoms, 16 k-points, bands at 8 k-points): 80 s on 16 vCPUs (Intel Xeon).", "Together these used 54 vCPU-minutes."]}}